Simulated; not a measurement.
{"material": "amorphous Hf₀.₆Si₀.₄O₁.₇₁N₀.₁₉ on 4H-SiC", "family": "amorphous insulators on GaN and silicon carbide", "design": {"channel": "4H-SiC", "host": "Hf", "guest": "Si", "share": 0.4, "nitrogen": 0.1}, "what": "one periodic stack of amorphous Hf₀.₆Si₀.₄O₁.₇₁N₀.₁₉ and 4H-SiC(0001), with two interfaces", "formula": "Hf21C120H24N8O70Si134", "method": "Quenched from the melt with the learned potential PET-MAD, and partly relaxed in r²SCAN with the channel's inner planes held. The barriers use this stack's line-up, HSE06 edges for the channel, and dielectric-dependent PBE0 edges for the vibrating glass. The channel is two mirrored halves, whose backs are capped with hydrogen and face each other across a gap.", "check_against_measurements": {"summary": "Barriers for holes were compared with 18 photoemission values from three groups, mostly of simple oxides on GaN. A change of insulator within one group's values was 0.63 eV off, against 1.03 eV for predicting no change, but among the metal oxides alone it was hardly better than predicting no change. Barriers for electrons failed the same check (1.6 eV off, no better than no change), and oxynitrides, the interface's own dipole and the other properties are unchecked.", "properties": {"barrier for holes": {"bar": "missed, with an error in a change of 0.63 eV, where 0.5 was allowed and predicting no change gives 1.03", "least_change_taken_as_resolved": "0.65 eV"}}, "failed": {"barrier for electrons": "an error in a change of 1.63 eV, against a bar of 0.50 and 1.60 for predicting no change"}}, "known_limit": "Against 12 measured cases on GaN and SiC, ten of this method's conduction edges were within about 0.8 eV, as often high as low. MgO's was about 3 eV too low, and that of an oxide of Al and Ti 1.5 eV too high. So a change in the barrier for electrons between insulators was no better than predicting none.", "caveats": ["By our own rule, a cell is partly crystallised if its cations' strongest Bragg peak is over half a perfect crystal's. Glassy ones have 0.15 to 0.4 of it, and some lie between.", "The hybrid's gaps of these glasses can miss those of real films by about 2 eV either way. Silica's is 9.9 eV against a measured 8.9 (Afanas'ev and Stesmans, 2000), and MgO's barriers on GaN are 2.3 eV for holes and 0.1 for electrons, against a measured 1.2 and 2.8 (Supardan and colleagues, 2019)."], "against_photoemission": "This very pair wasn't compared. In the check's HfO₂ on 4H-SiC, the insulator's conduction edge over the channel's valence edge is 0.23 eV above one group's measured value, and the barrier for holes is 0.57 eV above one group's measured value. Nitrogen moves the valence edge, and this design may miss by another amount.", "quench_ps": 13.8, "partly_crystallised": false, "strongest_bragg_peak_of_the_cations": 0.296, "barriers_ev": {"electrons": 1.924, "holes": 1.288}, "r2scan_gap_at_one_k_point_ev": 2.662, "largest_force_left_ev_angstrom": 0.043, "structure_from_learned_potential": {"lattice_angstrom": [[9.228, 5.328, 0.0], [-9.228, 5.328, 0.0], [0.0, 0.0, 45.545]], "sites_fractional": [["Si", 0.003, 0.5063, 0.5995], ["Si", 0.1647, 0.8354, 0.6015], ["Si", 0.0014, 0.0077, 0.6021], ["Si", 0.1769, 0.3423, 0.603], ["Si", 0.3345, 0.672, 0.5982], ["Si", 0.3372, 0.1704, 0.6039], ["Si", 0.5029, 0.5082, 0.6021], ["Si", 0.6687, 0.8418, 0.6023], ["Si", 0.4996, 0.0004, 0.6], ["Si", 0.6747, 0.3398, 0.6034], ["Si", 0.8384, 0.6735, 0.6], ["Si", 0.8418, 0.1742, 0.6032], ["C", 0.1669, 0.6716, 0.5861], ["C", 0.3329, 0.0033, 0.5884], ["C", 0.1724, 0.1736, 0.5892], ["C", 0.3365, 0.5048, 0.5873], ["C", 0.5028, 0.8371, 0.5862], ["C", 0.5043, 0.3381, 0.5901], ["C", 0.6698, 0.6732, 0.5889], ["C", 0.8355, 0.0066, 0.5881], ["C", 0.6706, 0.1697, 0.5895], ["C", 0.8354, 0.5041, 0.5868], ["C", 0.0035, 0.8416, 0.5876], ["C", 0.0072, 0.3392, 0.5889], ["Si", 0.1662, 0.6676, 0.5454], ["Si", 0.3326, 0.0006, 0.5465], ["Si", 0.168, 0.1681, 0.547], ["Si", 0.3334, 0.5, 0.546], ["Si", 0.501, 0.8342, 0.5456], ["Si", 0.5007, 0.3339, 0.5473], ["Si", 0.667, 0.6678, 0.5467], ["Si", 0.8334, 0.0012, 0.5467], ["Si", 0.6677, 0.1671, 0.547], ["Si", 0.8331, 0.5003, 0.5459], ["Si", 0.001, 0.835, 0.5462], ["Si", 0.0014, 0.3339, 0.5466], ["C", 0.1667, 0.5, 0.5327], ["C", 0.3333, 0.8333, 0.5327], ["C", 0.1667, 1.0, 0.5327], ["C", 0.3333, 0.3333, 0.5327], ["C", 0.5, 0.6667, 0.5327], ["C", 0.5, 0.1667, 0.5327], ["C", 0.6667, 0.5, 0.5327], ["C", 0.8333, 0.8333, 0.5327], ["C", 0.6667, 1.0, 0.5327], ["C", 0.8333, 0.3333, 0.5327], ["C", 0.0, 0.6667, 0.5327], ["C", 0.0, 0.1667, 0.5327], ["Si", 0.1667, 0.5, 0.4911], ["Si", 0.3333, 0.8333, 0.4911], ["Si", 0.1667, 1.0, 0.4911], ["Si", 0.3333, 0.3333, 0.4911], ["Si", 0.5, 0.6667, 0.4911], ["Si", 0.5, 0.1667, 0.4911], ["Si", 0.6667, 0.5, 0.4911], ["Si", 0.8333, 0.8333, 0.4911], ["Si", 0.6667, 1.0, 0.4911], ["Si", 0.8333, 0.3333, 0.4911], ["Si", 0.0, 0.6667, 0.4911], ["Si", 0.0, 0.1667, 0.4911], ["C", 0.1667, 0.6667, 0.4773], ["C", 0.3333, 0.0, 0.4773], ["C", 0.1667, 0.1667, 0.4773], ["C", 0.3333, 0.5, 0.4773], ["C", 0.5, 0.8333, 0.4773], ["C", 0.5, 0.3333, 0.4773], ["C", 0.6667, 0.6667, 0.4773], ["C", 0.8333, 0.0, 0.4773], ["C", 0.6667, 0.1667, 0.4773], ["C", 0.8333, 0.5, 0.4773], ["C", 0.0, 0.8333, 0.4773], ["C", 0.0, 0.3333, 0.4773], ["Si", 0.1667, 0.6667, 0.4358], ["Si", 0.3333, 0.0, 0.4358], ["Si", 0.1667, 0.1667, 0.4358], ["Si", 0.3333, 0.5, 0.4358], ["Si", 0.5, 0.8333, 0.4358], ["Si", 0.5, 0.3333, 0.4358], ["Si", 0.6667, 0.6667, 0.4358], ["Si", 0.8333, 0.0, 0.4358], ["Si", 0.6667, 0.1667, 0.4358], ["Si", 0.8333, 0.5, 0.4358], ["Si", 0.0, 0.8333, 0.4358], ["Si", 0.0, 0.3333, 0.4358], ["C", 1.0, 0.5, 0.4221], ["C", 0.1667, 0.8333, 0.4221], ["C", 0.0, 0.0, 0.4221], ["C", 0.1667, 0.3333, 0.4221], ["C", 0.3333, 0.6667, 0.4221], ["C", 0.3333, 0.1667, 0.4221], ["C", 0.5, 0.5, 0.4221], ["C", 0.6667, 0.8333, 0.4221], ["C", 0.5, 1.0, 0.4221], ["C", 0.6667, 0.3333, 0.4221], ["C", 0.8333, 0.6667, 0.4221], ["C", 0.8333, 0.1667, 0.4221], ["Si", 1.0, 0.5, 0.3806], ["Si", 0.1667, 0.8333, 0.3806], ["Si", 0.0, 0.0, 0.3806], ["Si", 0.1667, 0.3333, 0.3806], ["Si", 0.3333, 0.6667, 0.3806], ["Si", 0.3333, 0.1667, 0.3806], ["Si", 0.5, 0.5, 0.3806], ["Si", 0.6667, 0.8333, 0.3806], ["Si", 0.5, 1.0, 0.3806], ["Si", 0.6667, 0.3333, 0.3806], ["Si", 0.8333, 0.6667, 0.3806], ["Si", 0.8333, 0.1667, 0.3806], ["C", 0.1667, 0.6667, 0.3667], ["C", 0.3333, 0.0, 0.3667], ["C", 0.1667, 0.1667, 0.3667], ["C", 0.3333, 0.5, 0.3667], ["C", 0.5, 0.8333, 0.3667], ["C", 0.5, 0.3333, 0.3667], ["C", 0.6667, 0.6667, 0.3667], ["C", 0.8333, 0.0, 0.3667], ["C", 0.6667, 0.1667, 0.3667], ["C", 0.8333, 0.5, 0.3667], ["C", 0.0, 0.8333, 0.3667], ["C", 0.0, 0.3333, 0.3667], ["H", 0.1667, 0.6667, 0.3432], ["H", 0.3333, 0.0, 0.3432], ["H", 0.1667, 0.1667, 0.3432], ["H", 0.3333, 0.5, 0.3432], ["H", 0.5, 0.8333, 0.3432], ["H", 0.5, 0.3333, 0.3432], ["H", 0.6667, 0.6667, 0.3432], ["H", 0.8333, 0.0, 0.3432], ["H", 0.6667, 0.1667, 0.3432], ["H", 0.8333, 0.5, 0.3432], ["H", 0.0, 0.8333, 0.3432], ["H", 0.0, 0.3333, 0.3432], ["Si", 0.9968, 0.4978, 0.9998], ["Si", 0.1602, 0.8303, 0.9976], ["Si", 0.9942, 0.9979, 0.0004], ["Si", 0.1643, 0.3332, 0.9997], ["Si", 0.3358, 0.6689, 0.9986], ["Si", 0.329, 0.1634, 0.001], ["Si", 0.5027, 0.4985, 0.9988], ["Si", 0.6641, 0.8361, 0.0012], ["Si", 0.494, 0.9962, 0.9998], ["Si", 0.6627, 0.3305, 0.0016], ["Si", 0.8316, 0.6632, 0.0014], ["Si", 0.8323, 0.169, 0.9995], ["C", 0.1659, 0.6664, 0.0119], ["C", 0.3279, 0.9949, 0.0134], ["C", 0.1623, 0.1654, 0.0135], ["C", 0.3351, 0.5006, 0.0117], ["C", 0.497, 0.8331, 0.0147], ["C", 0.4964, 0.3318, 0.0143], ["C", 0.6659, 0.6673, 0.0133], ["C", 0.8311, 0.0015, 0.014], ["C", 0.6622, 0.163, 0.0131], ["C", 0.8317, 0.4977, 0.0148], ["C", 0.9975, 0.8317, 0.0133], ["C", 0.999, 0.3339, 0.0142], ["Si", 0.167, 0.6671, 0.0545], ["Si", 0.3322, 0.9984, 0.055], ["Si", 0.1656, 0.1666, 0.0552], ["Si", 0.334, 0.5003, 0.0545], ["Si", 0.4991, 0.8333, 0.0556], ["Si", 0.4992, 0.3333, 0.0555], ["Si", 0.6663, 0.6666, 0.0552], ["Si", 0.8331, 0.0006, 0.0554], ["Si", 0.6657, 0.1657, 0.0551], ["Si", 0.8334, 0.4995, 0.0558], ["Si", 0.0, 0.8331, 0.0552], ["Si", 0.9998, 0.3335, 0.0553], ["C", 0.1667, 0.5, 0.069], ["C", 0.3333, 0.8333, 0.069], ["C", 0.1667, 1.0, 0.069], ["C", 0.3333, 0.3333, 0.069], ["C", 0.5, 0.6667, 0.069], ["C", 0.5, 0.1667, 0.069], ["C", 0.6667, 0.5, 0.069], ["C", 0.8333, 0.8333, 0.069], ["C", 0.6667, 1.0, 0.069], ["C", 0.8333, 0.3333, 0.069], ["C", 0.0, 0.6667, 0.069], ["C", 0.0, 0.1667, 0.069], ["Si", 0.1667, 0.5, 0.1106], ["Si", 0.3333, 0.8333, 0.1106], ["Si", 0.1667, 1.0, 0.1106], ["Si", 0.3333, 0.3333, 0.1106], ["Si", 0.5, 0.6667, 0.1106], ["Si", 0.5, 0.1667, 0.1106], ["Si", 0.6667, 0.5, 0.1106], ["Si", 0.8333, 0.8333, 0.1106], ["Si", 0.6667, 1.0, 0.1106], ["Si", 0.8333, 0.3333, 0.1106], ["Si", 0.0, 0.6667, 0.1106], ["Si", 0.0, 0.1667, 0.1106], ["C", 0.1667, 0.6667, 0.1244], ["C", 0.3333, 0.0, 0.1244], ["C", 0.1667, 0.1667, 0.1244], ["C", 0.3333, 0.5, 0.1244], ["C", 0.5, 0.8333, 0.1244], ["C", 0.5, 0.3333, 0.1244], ["C", 0.6667, 0.6667, 0.1244], ["C", 0.8333, 0.0, 0.1244], ["C", 0.6667, 0.1667, 0.1244], ["C", 0.8333, 0.5, 0.1244], ["C", 0.0, 0.8333, 0.1244], ["C", 0.0, 0.3333, 0.1244], ["Si", 0.1667, 0.6667, 0.1659], ["Si", 0.3333, 0.0, 0.1659], ["Si", 0.1667, 0.1667, 0.1659], ["Si", 0.3333, 0.5, 0.1659], ["Si", 0.5, 0.8333, 0.1659], ["Si", 0.5, 0.3333, 0.1659], ["Si", 0.6667, 0.6667, 0.1659], ["Si", 0.8333, 0.0, 0.1659], ["Si", 0.6667, 0.1667, 0.1659], ["Si", 0.8333, 0.5, 0.1659], ["Si", 0.0, 0.8333, 0.1659], ["Si", 0.0, 0.3333, 0.1659], ["C", 1.0, 0.5, 0.1796], ["C", 0.1667, 0.8333, 0.1796], ["C", 0.0, 0.0, 0.1796], ["C", 0.1667, 0.3333, 0.1796], ["C", 0.3333, 0.6667, 0.1796], ["C", 0.3333, 0.1667, 0.1796], ["C", 0.5, 0.5, 0.1796], ["C", 0.6667, 0.8333, 0.1796], ["C", 0.5, 1.0, 0.1796], ["C", 0.6667, 0.3333, 0.1796], ["C", 0.8333, 0.6667, 0.1796], ["C", 0.8333, 0.1667, 0.1796], ["Si", 1.0, 0.5, 0.2211], ["Si", 0.1667, 0.8333, 0.2211], ["Si", 0.0, 0.0, 0.2211], ["Si", 0.1667, 0.3333, 0.2211], ["Si", 0.3333, 0.6667, 0.2211], ["Si", 0.3333, 0.1667, 0.2211], ["Si", 0.5, 0.5, 0.2211], ["Si", 0.6667, 0.8333, 0.2211], ["Si", 0.5, 1.0, 0.2211], ["Si", 0.6667, 0.3333, 0.2211], ["Si", 0.8333, 0.6667, 0.2211], ["Si", 0.8333, 0.1667, 0.2211], ["C", 0.1667, 0.6667, 0.235], ["C", 0.3333, 0.0, 0.235], ["C", 0.1667, 0.1667, 0.235], ["C", 0.3333, 0.5, 0.235], ["C", 0.5, 0.8333, 0.235], ["C", 0.5, 0.3333, 0.235], ["C", 0.6667, 0.6667, 0.235], ["C", 0.8333, 0.0, 0.235], ["C", 0.6667, 0.1667, 0.235], ["C", 0.8333, 0.5, 0.235], ["C", 0.0, 0.8333, 0.235], ["C", 0.0, 0.3333, 0.235], ["H", 0.1667, 0.6667, 0.2585], ["H", 0.3333, 0.0, 0.2585], ["H", 0.1667, 0.1667, 0.2585], ["H", 0.3333, 0.5, 0.2585], ["H", 0.5, 0.8333, 0.2585], ["H", 0.5, 0.3333, 0.2585], ["H", 0.6667, 0.6667, 0.2585], ["H", 0.8333, 0.0, 0.2585], ["H", 0.6667, 0.1667, 0.2585], ["H", 0.8333, 0.5, 0.2585], ["H", 0.0, 0.8333, 0.2585], ["H", 0.0, 0.3333, 0.2585], ["Si", 0.2789, 0.8349, 0.8703], ["O", 0.4213, 0.7562, 0.7705], ["O", 0.7034, 0.3476, 0.6384], ["O", 0.2019, 0.3568, 0.6405], ["Si", 0.5087, 0.8402, 0.9493], ["O", 0.4867, 0.5197, 0.6375], ["O", 0.3524, 0.5769, 0.6836], ["O", 0.3061, 0.9478, 0.7907], ["Hf", 0.2788, 0.0126, 0.9327], ["Si", 0.3252, 0.8209, 0.6492], ["Si", 0.4395, 0.2616, 0.8795], ["O", 0.134, 0.3198, 0.8461], ["O", 0.6169, 0.2417, 0.8081], ["Hf", 0.6167, 0.1059, 0.842], ["Hf", 0.2865, 0.0396, 0.7375], ["O", 0.4808, 0.9732, 0.9626], ["N", 0.6026, 0.8328, 0.7118], ["O", 0.2563, 0.8543, 0.9053], ["Si", 0.3225, 0.1796, 0.6755], ["O", 0.2385, 0.6663, 0.864], ["O", 0.1589, 0.5898, 0.728], ["O", 0.65, 0.8479, 0.9656], ["O", 0.9606, 0.6849, 0.886], ["O", 0.1715, 0.8656, 0.8503], ["Hf", 0.8478, 0.3522, 0.6684], ["O", 0.1325, 0.6594, 0.7877], ["O", 0.2748, 0.1846, 0.8641], ["O", 0.0022, 0.8095, 0.8041], ["O", 0.8152, 0.8368, 0.9153], ["O", 0.3197, 0.1463, 0.966], ["O", 0.8219, 0.6368, 0.9648], ["O", 0.098, 0.8678, 0.755], ["Hf", 0.758, 0.4811, 0.8716], ["O", 0.8293, 0.6485, 0.7369], ["O", 0.1568, 0.338, 0.9638], ["O", 0.8692, 0.1991, 0.6396], ["O", 0.4699, 0.9701, 0.6357], ["N", 0.6034, 0.9658, 0.8094], ["O", 0.0641, 0.3648, 0.7559], ["Hf", 0.4519, 0.4088, 0.7342], ["O", 0.6353, 0.416, 0.7107], ["Si", 0.8156, 0.5276, 0.7143], ["Hf", 0.8682, 0.7922, 0.7673], ["Hf", 0.9633, 0.8031, 0.8502], ["N", 0.4894, 0.1682, 0.7574], ["O", 0.8416, 0.1847, 0.9641], ["O", 0.8916, 0.4178, 0.8557], ["Si", 0.0277, 0.4182, 0.7251], ["O", 0.378, 0.3529, 0.6827], ["O", 0.3264, 0.6826, 0.6338], ["O", 0.5829, 0.2623, 0.8665], ["Si", 0.6714, 0.4854, 0.9499], ["O", 0.1048, 0.0199, 0.9143], ["N", 0.8495, 0.3874, 0.7229], ["Hf", 0.0047, 0.3247, 0.9382], ["O", 0.4082, 0.1313, 0.6981], ["O", 0.1418, 0.8259, 0.9609], ["O", 0.5672, 0.4349, 0.7707], ["Hf", 0.5522, 0.7585, 0.8125], ["O", 0.3646, 0.6938, 0.9625], ["Hf", 0.499, 0.9768, 0.7735], ["Si", 0.5182, 0.2814, 0.7876], ["O", 0.9971, 0.024, 0.637], ["O", 0.1286, 0.3462, 0.9], ["N", 0.8399, 0.0448, 0.6941], ["O", 0.992, 0.4948, 0.9635], ["O", 0.6614, 0.3434, 0.9659], ["O", 0.8661, 0.683, 0.6353], ["Si", 0.7538, 0.9743, 0.7266], ["O", 0.4413, 0.9549, 0.8608], ["O", 0.341, 0.1666, 0.6402], ["O", 0.4845, 0.428, 0.8687], ["O", 0.9763, 0.9839, 0.9647], ["N", 0.916, 0.5772, 0.6831], ["O", 0.4125, 0.1932, 0.9113], ["Hf", 0.3849, 0.7209, 0.718], ["O", 0.9304, 0.1106, 0.9163], ["O", 0.0288, 0.3472, 0.6918], ["O", 0.6881, 0.0737, 0.7429], ["O", 0.9335, 0.9694, 0.8615], ["Hf", 0.2299, 0.5506, 0.7733], ["O", 0.6622, 0.8574, 0.6375], ["Si", 0.3554, 0.4667, 0.6613], ["O", 0.3746, 0.9069, 0.7334], ["Hf", 0.963, 0.6316, 0.9282], ["O", 0.7545, 0.0904, 0.8686], ["N", 0.1607, 0.8087, 0.6408], ["O", 0.5347, 0.4999, 0.9626], ["Hf", 0.0833, 0.467, 0.8702], ["O", 0.0115, 0.4877, 0.9108], ["Hf", 0.6316, 0.2149, 0.7219], ["Si", 0.1434, 0.8161, 0.7866], ["O", 0.8579, 0.9502, 0.7487], ["O", 0.6688, 0.1584, 0.6822], ["Hf", 0.7042, 0.9011, 0.8862], ["O", 0.1565, 0.0967, 0.6866], ["O", 0.6006, 0.7655, 0.8548], ["O", 0.3734, 0.5369, 0.7422], ["O", 0.5438, 0.8572, 0.9152], ["Hf", 0.0837, 0.1586, 0.8793], ["Si", 0.9456, 0.9765, 0.9303], ["Hf", 0.0132, 0.1519, 0.6706], ["O", 0.2823, 0.2256, 0.7415], ["Hf", 0.3419, 0.3798, 0.8347], ["O", 0.3805, 0.2661, 0.8072], ["Hf", 0.6347, 0.9493, 0.673], ["Si", 0.9898, 0.6629, 0.652], ["N", 0.742, 0.5006, 0.9169], ["O", 0.7025, 0.7426, 0.7924], ["O", 0.351, 0.5426, 0.81], ["O", 0.3915, 0.8419, 0.6812], ["O", 0.7773, 0.6232, 0.8431], ["O", 0.9987, 0.5193, 0.6361]]}, "structure_after_r2scan": {"lattice_angstrom": [[9.228, 5.328, 0.0], [-9.228, 5.328, 0.0], [0.0, 0.0, 45.545]], "sites_fractional": [["Si", 0.0018, 0.5032, 0.5996], ["Si", 0.164, 0.8323, 0.6019], ["Si", 0.0007, 0.005, 0.6021], ["Si", 0.1759, 0.3395, 0.6028], ["Si", 0.334, 0.6694, 0.5985], ["Si", 0.3358, 0.1676, 0.6032], ["Si", 0.502, 0.5053, 0.6021], ["Si", 0.668, 0.8386, 0.6023], ["Si", 0.4987, 0.9978, 0.6004], ["Si", 0.6731, 0.3369, 0.6034], ["Si", 0.8377, 0.6707, 0.6005], ["Si", 0.8404, 0.1709, 0.6032], ["C", 0.1663, 0.6688, 0.5863], ["C", 0.3324, 0.0008, 0.5885], ["C", 0.1713, 0.171, 0.5889], ["C", 0.3359, 0.5028, 0.5873], ["C", 0.5022, 0.8349, 0.5864], ["C", 0.5033, 0.3359, 0.59], ["C", 0.6694, 0.6704, 0.589], ["C", 0.8349, 0.0039, 0.5881], ["C", 0.6693, 0.1671, 0.5896], ["C", 0.8345, 0.5018, 0.5869], ["C", 0.0027, 0.839, 0.5878], ["C", 0.0061, 0.3368, 0.589], ["Si", 0.1661, 0.6672, 0.5456], ["Si", 0.3323, 0.9998, 0.5466], ["Si", 0.1677, 0.1676, 0.547], ["Si", 0.3333, 0.4998, 0.5461], ["Si", 0.501, 0.8338, 0.5458], ["Si", 0.5007, 0.3337, 0.5474], ["Si", 0.667, 0.6673, 0.5468], ["Si", 0.8332, 0.0007, 0.5467], ["Si", 0.6673, 0.1664, 0.5471], ["Si", 0.8329, 0.5, 0.5461], ["Si", 0.001, 0.8347, 0.5464], ["Si", 0.0013, 0.3335, 0.5467], ["C", 0.1667, 0.5, 0.5327], ["C", 0.3333, 0.8333, 0.5327], ["C", 0.1667, 1.0, 0.5327], ["C", 0.3333, 0.3333, 0.5327], ["C", 0.5, 0.6667, 0.5327], ["C", 0.5, 0.1667, 0.5327], ["C", 0.6667, 0.5, 0.5327], ["C", 0.8333, 0.8333, 0.5327], ["C", 0.6667, 1.0, 0.5327], ["C", 0.8333, 0.3333, 0.5327], ["C", 0.0, 0.6667, 0.5327], ["C", 0.0, 0.1667, 0.5327], ["Si", 0.1667, 0.5, 0.4911], ["Si", 0.3333, 0.8333, 0.4911], ["Si", 0.1667, 1.0, 0.4911], ["Si", 0.3333, 0.3333, 0.4911], ["Si", 0.5, 0.6667, 0.4911], ["Si", 0.5, 0.1667, 0.4911], ["Si", 0.6667, 0.5, 0.4911], ["Si", 0.8333, 0.8333, 0.4911], ["Si", 0.6667, 1.0, 0.4911], ["Si", 0.8333, 0.3333, 0.4911], ["Si", 0.0, 0.6667, 0.4911], ["Si", 0.0, 0.1667, 0.4911], ["C", 0.1667, 0.6667, 0.4773], ["C", 0.3333, 0.0, 0.4773], ["C", 0.1667, 0.1667, 0.4773], ["C", 0.3333, 0.5, 0.4773], ["C", 0.5, 0.8333, 0.4773], ["C", 0.5, 0.3333, 0.4773], ["C", 0.6667, 0.6667, 0.4773], ["C", 0.8333, 0.0, 0.4773], ["C", 0.6667, 0.1667, 0.4773], ["C", 0.8333, 0.5, 0.4773], ["C", 0.0, 0.8333, 0.4773], ["C", 0.0, 0.3333, 0.4773], ["Si", 0.1667, 0.6667, 0.4358], ["Si", 0.3333, 0.0, 0.4358], ["Si", 0.1667, 0.1667, 0.4358], ["Si", 0.3333, 0.5, 0.4358], ["Si", 0.5, 0.8333, 0.4358], ["Si", 0.5, 0.3333, 0.4358], ["Si", 0.6667, 0.6667, 0.4358], ["Si", 0.8333, 0.0, 0.4358], ["Si", 0.6667, 0.1667, 0.4358], ["Si", 0.8333, 0.5, 0.4358], ["Si", 0.0, 0.8333, 0.4358], ["Si", 0.0, 0.3333, 0.4358], ["C", 1.0, 0.5, 0.4221], ["C", 0.1667, 0.8333, 0.4221], ["C", 0.0, 0.0, 0.4221], ["C", 0.1667, 0.3333, 0.4221], ["C", 0.3333, 0.6667, 0.4221], ["C", 0.3333, 0.1667, 0.4221], ["C", 0.5, 0.5, 0.4221], ["C", 0.6667, 0.8333, 0.4221], ["C", 0.5, 1.0, 0.4221], ["C", 0.6667, 0.3333, 0.4221], ["C", 0.8333, 0.6667, 0.4221], ["C", 0.8333, 0.1667, 0.4221], ["Si", 1.0, 0.5, 0.3806], ["Si", 0.1667, 0.8333, 0.3806], ["Si", 0.0, 0.0, 0.3806], ["Si", 0.1667, 0.3333, 0.3806], ["Si", 0.3333, 0.6667, 0.3806], ["Si", 0.3333, 0.1667, 0.3806], ["Si", 0.5, 0.5, 0.3806], ["Si", 0.6667, 0.8333, 0.3806], ["Si", 0.5, 1.0, 0.3806], ["Si", 0.6667, 0.3333, 0.3806], ["Si", 0.8333, 0.6667, 0.3806], ["Si", 0.8333, 0.1667, 0.3806], ["C", 0.1667, 0.6667, 0.3667], ["C", 0.3333, 0.0, 0.3667], ["C", 0.1667, 0.1667, 0.3667], ["C", 0.3333, 0.5, 0.3667], ["C", 0.5, 0.8333, 0.3667], ["C", 0.5, 0.3333, 0.3667], ["C", 0.6667, 0.6667, 0.3667], ["C", 0.8333, 0.0, 0.3667], ["C", 0.6667, 0.1667, 0.3667], ["C", 0.8333, 0.5, 0.3667], ["C", 0.0, 0.8333, 0.3667], ["C", 0.0, 0.3333, 0.3667], ["H", 0.1667, 0.6667, 0.3432], ["H", 0.3333, 0.0, 0.3432], ["H", 0.1667, 0.1667, 0.3432], ["H", 0.3333, 0.5, 0.3432], ["H", 0.5, 0.8333, 0.3432], ["H", 0.5, 0.3333, 0.3432], ["H", 0.6667, 0.6667, 0.3432], ["H", 0.8333, 0.0, 0.3432], ["H", 0.6667, 0.1667, 0.3432], ["H", 0.8333, 0.5, 0.3432], ["H", 0.0, 0.8333, 0.3432], ["H", 0.0, 0.3333, 0.3432], ["Si", 0.9965, 0.4954, 0.9997], ["Si", 0.1594, 0.8276, 0.9982], ["Si", 0.9933, 0.995, 0.0007], ["Si", 0.1637, 0.3307, 0.9997], ["Si", 0.3351, 0.6661, 0.9989], ["Si", 0.3281, 0.1605, 0.0005], ["Si", 0.5024, 0.4963, 0.9987], ["Si", 0.6639, 0.8337, 0.0014], ["Si", 0.4938, 0.9936, 0.9998], ["Si", 0.6621, 0.3285, 0.0016], ["Si", 0.8313, 0.6609, 0.0012], ["Si", 0.8318, 0.1663, 0.9997], ["C", 0.1654, 0.6639, 0.0121], ["C", 0.3281, 0.9932, 0.0133], ["C", 0.1621, 0.1631, 0.0134], ["C", 0.3345, 0.4981, 0.0118], ["C", 0.4967, 0.8309, 0.0149], ["C", 0.4952, 0.329, 0.0142], ["C", 0.6657, 0.6654, 0.0133], ["C", 0.8307, 0.9993, 0.0142], ["C", 0.6618, 0.1612, 0.0131], ["C", 0.8314, 0.4957, 0.0148], ["C", 0.9966, 0.8294, 0.0135], ["C", 0.9986, 0.3319, 0.0142], ["Si", 0.1668, 0.6665, 0.0545], ["Si", 0.3323, 0.9981, 0.0549], ["Si", 0.1656, 0.1662, 0.055], ["Si", 0.3339, 0.4998, 0.0545], ["Si", 0.499, 0.8331, 0.0556], ["Si", 0.4987, 0.3327, 0.0553], ["Si", 0.6664, 0.6663, 0.0551], ["Si", 0.833, 0.0003, 0.0554], ["Si", 0.6655, 0.1652, 0.055], ["Si", 0.8334, 0.4992, 0.0556], ["Si", 0.9996, 0.8325, 0.0552], ["Si", 0.9997, 0.3332, 0.0552], ["C", 0.1667, 0.5, 0.069], ["C", 0.3333, 0.8333, 0.069], ["C", 0.1667, 1.0, 0.069], ["C", 0.3333, 0.3333, 0.069], ["C", 0.5, 0.6667, 0.069], ["C", 0.5, 0.1667, 0.069], ["C", 0.6667, 0.5, 0.069], ["C", 0.8333, 0.8333, 0.069], ["C", 0.6667, 1.0, 0.069], ["C", 0.8333, 0.3333, 0.069], ["C", 0.0, 0.6667, 0.069], ["C", 0.0, 0.1667, 0.069], ["Si", 0.1667, 0.5, 0.1106], ["Si", 0.3333, 0.8333, 0.1106], ["Si", 0.1667, 1.0, 0.1106], ["Si", 0.3333, 0.3333, 0.1106], ["Si", 0.5, 0.6667, 0.1106], ["Si", 0.5, 0.1667, 0.1106], ["Si", 0.6667, 0.5, 0.1106], ["Si", 0.8333, 0.8333, 0.1106], ["Si", 0.6667, 1.0, 0.1106], ["Si", 0.8333, 0.3333, 0.1106], ["Si", 0.0, 0.6667, 0.1106], ["Si", 0.0, 0.1667, 0.1106], ["C", 0.1667, 0.6667, 0.1244], ["C", 0.3333, 0.0, 0.1244], ["C", 0.1667, 0.1667, 0.1244], ["C", 0.3333, 0.5, 0.1244], ["C", 0.5, 0.8333, 0.1244], ["C", 0.5, 0.3333, 0.1244], ["C", 0.6667, 0.6667, 0.1244], ["C", 0.8333, 0.0, 0.1244], ["C", 0.6667, 0.1667, 0.1244], ["C", 0.8333, 0.5, 0.1244], ["C", 0.0, 0.8333, 0.1244], ["C", 0.0, 0.3333, 0.1244], ["Si", 0.1667, 0.6667, 0.1659], ["Si", 0.3333, 0.0, 0.1659], ["Si", 0.1667, 0.1667, 0.1659], ["Si", 0.3333, 0.5, 0.1659], ["Si", 0.5, 0.8333, 0.1659], ["Si", 0.5, 0.3333, 0.1659], ["Si", 0.6667, 0.6667, 0.1659], ["Si", 0.8333, 0.0, 0.1659], ["Si", 0.6667, 0.1667, 0.1659], ["Si", 0.8333, 0.5, 0.1659], ["Si", 0.0, 0.8333, 0.1659], ["Si", 0.0, 0.3333, 0.1659], ["C", 1.0, 0.5, 0.1796], ["C", 0.1667, 0.8333, 0.1796], ["C", 0.0, 0.0, 0.1796], ["C", 0.1667, 0.3333, 0.1796], ["C", 0.3333, 0.6667, 0.1796], ["C", 0.3333, 0.1667, 0.1796], ["C", 0.5, 0.5, 0.1796], ["C", 0.6667, 0.8333, 0.1796], ["C", 0.5, 1.0, 0.1796], ["C", 0.6667, 0.3333, 0.1796], ["C", 0.8333, 0.6667, 0.1796], ["C", 0.8333, 0.1667, 0.1796], ["Si", 1.0, 0.5, 0.2211], ["Si", 0.1667, 0.8333, 0.2211], ["Si", 0.0, 0.0, 0.2211], ["Si", 0.1667, 0.3333, 0.2211], ["Si", 0.3333, 0.6667, 0.2211], ["Si", 0.3333, 0.1667, 0.2211], ["Si", 0.5, 0.5, 0.2211], ["Si", 0.6667, 0.8333, 0.2211], ["Si", 0.5, 1.0, 0.2211], ["Si", 0.6667, 0.3333, 0.2211], ["Si", 0.8333, 0.6667, 0.2211], ["Si", 0.8333, 0.1667, 0.2211], ["C", 0.1667, 0.6667, 0.235], ["C", 0.3333, 0.0, 0.235], ["C", 0.1667, 0.1667, 0.235], ["C", 0.3333, 0.5, 0.235], ["C", 0.5, 0.8333, 0.235], ["C", 0.5, 0.3333, 0.235], ["C", 0.6667, 0.6667, 0.235], ["C", 0.8333, 0.0, 0.235], ["C", 0.6667, 0.1667, 0.235], ["C", 0.8333, 0.5, 0.235], ["C", 0.0, 0.8333, 0.235], ["C", 0.0, 0.3333, 0.235], ["H", 0.1667, 0.6667, 0.2585], ["H", 0.3333, 0.0, 0.2585], ["H", 0.1667, 0.1667, 0.2585], ["H", 0.3333, 0.5, 0.2585], ["H", 0.5, 0.8333, 0.2585], ["H", 0.5, 0.3333, 0.2585], ["H", 0.6667, 0.6667, 0.2585], ["H", 0.8333, 0.0, 0.2585], ["H", 0.6667, 0.1667, 0.2585], ["H", 0.8333, 0.5, 0.2585], ["H", 0.0, 0.8333, 0.2585], ["H", 0.0, 0.3333, 0.2585], ["Si", 0.2683, 0.8164, 0.8716], ["O", 0.4149, 0.7424, 0.7704], ["O", 0.6995, 0.3417, 0.6385], ["O", 0.2013, 0.3526, 0.6404], ["Si", 0.5071, 0.8332, 0.9494], ["O", 0.4864, 0.5143, 0.6376], ["O", 0.3515, 0.5676, 0.6838], ["O", 0.3037, 0.9258, 0.7944], ["Hf", 0.2775, 0.0018, 0.9332], ["Si", 0.3248, 0.8167, 0.6498], ["Si", 0.434, 0.2439, 0.8785], ["O", 0.1252, 0.2997, 0.8461], ["O", 0.5919, 0.1992, 0.8058], ["Hf", 0.6056, 0.0806, 0.8427], ["Hf", 0.279, 0.0268, 0.7337], ["O", 0.479, 0.9671, 0.9625], ["N", 0.5999, 0.8237, 0.7121], ["O", 0.2377, 0.8294, 0.9068], ["Si", 0.3208, 0.1714, 0.6745], ["O", 0.2313, 0.6497, 0.8646], ["O", 0.155, 0.5782, 0.7276], ["O", 0.6492, 0.845, 0.9659], ["O", 0.9534, 0.6663, 0.8851], ["O", 0.1651, 0.8518, 0.8515], ["Hf", 0.8427, 0.3435, 0.668], ["O", 0.1251, 0.6434, 0.7871], ["O", 0.2672, 0.1673, 0.8643], ["O", 0.9999, 0.7964, 0.8041], ["O", 0.8132, 0.8225, 0.9165], ["O", 0.3175, 0.1399, 0.9655], ["O", 0.8224, 0.6328, 0.9646], ["O", 0.1007, 0.8611, 0.7555], ["Hf", 0.7537, 0.4651, 0.8715], ["O", 0.8267, 0.6374, 0.7375], ["O", 0.1554, 0.3334, 0.9639], ["O", 0.8661, 0.1919, 0.6397], ["O", 0.4691, 0.966, 0.6362], ["N", 0.5955, 0.9432, 0.8102], ["O", 0.0618, 0.3525, 0.7553], ["Hf", 0.45, 0.3991, 0.7339], ["O", 0.6339, 0.406, 0.7109], ["Si", 0.8139, 0.5178, 0.7146], ["Hf", 0.8695, 0.7847, 0.7673], ["Hf", 0.9567, 0.7853, 0.8496], ["N", 0.4754, 0.1488, 0.7558], ["O", 0.8401, 0.1795, 0.9643], ["O", 0.8853, 0.3974, 0.856], ["Si", 0.0245, 0.4075, 0.7249], ["O", 0.3747, 0.3431, 0.6822], ["O", 0.3269, 0.6798, 0.6341], ["O", 0.577, 0.2464, 0.8647], ["Si", 0.6716, 0.4824, 0.9497], ["O", 0.1026, 0.0096, 0.9152], ["N", 0.8466, 0.3776, 0.7233], ["Hf", 0.0022, 0.3156, 0.9382], ["O", 0.4077, 0.1202, 0.6959], ["O", 0.1405, 0.8211, 0.9617], ["O", 0.5585, 0.414, 0.7709], ["Hf", 0.5477, 0.7381, 0.8124], ["O", 0.3639, 0.6883, 0.9629], ["Hf", 0.4914, 0.9652, 0.7749], ["Si", 0.5018, 0.2562, 0.7866], ["O", 0.9973, 0.0197, 0.6371], ["O", 0.1226, 0.3302, 0.9001], ["N", 0.8368, 0.0316, 0.6939], ["O", 0.9928, 0.4906, 0.9634], ["O", 0.6605, 0.3405, 0.966], ["O", 0.8652, 0.678, 0.6358], ["Si", 0.7517, 0.9642, 0.7268], ["O", 0.4333, 0.9362, 0.8634], ["O", 0.3371, 0.1603, 0.6394], ["O", 0.4769, 0.4104, 0.8682], ["O", 0.9734, 0.9777, 0.9652], ["N", 0.9151, 0.5696, 0.6835], ["O", 0.4125, 0.1759, 0.9103], ["Hf", 0.3822, 0.711, 0.7187], ["O", 0.9249, 0.0971, 0.9166], ["O", 0.0239, 0.3358, 0.6917], ["O", 0.6862, 0.0639, 0.7431], ["O", 0.9247, 0.9488, 0.8625], ["Hf", 0.2265, 0.537, 0.7736], ["O", 0.6617, 0.8508, 0.6376], ["Si", 0.3539, 0.4593, 0.661], ["O", 0.3661, 0.8935, 0.7339], ["Hf", 0.9652, 0.6249, 0.9277], ["O", 0.746, 0.068, 0.8688], ["N", 0.1597, 0.8035, 0.6415], ["O", 0.5354, 0.4975, 0.9627], ["Hf", 0.0776, 0.4497, 0.8702], ["O", 0.0079, 0.4759, 0.9106], ["Hf", 0.63, 0.2027, 0.7224], ["Si", 0.142, 0.8033, 0.7868], ["O", 0.8576, 0.9424, 0.7489], ["O", 0.6688, 0.1501, 0.6826], ["Hf", 0.6997, 0.8802, 0.8862], ["O", 0.1557, 0.0854, 0.6868], ["O", 0.5949, 0.7436, 0.8548], ["O", 0.371, 0.5252, 0.7424], ["O", 0.5406, 0.8439, 0.9153], ["Hf", 0.0753, 0.1411, 0.8795], ["Si", 0.9426, 0.9655, 0.9308], ["Hf", 0.0107, 0.143, 0.6712], ["O", 0.2808, 0.2157, 0.7403], ["Hf", 0.3322, 0.3597, 0.8346], ["O", 0.3677, 0.2444, 0.8068], ["Hf", 0.6321, 0.9406, 0.6731], ["Si", 0.988, 0.6566, 0.6525], ["N", 0.7415, 0.4932, 0.9169], ["O", 0.7029, 0.7302, 0.7923], ["O", 0.3445, 0.5248, 0.8101], ["O", 0.3904, 0.833, 0.6816], ["O", 0.7724, 0.6033, 0.8423], ["O", 0.9961, 0.5138, 0.6363]]}, "definitions": "The barrier for holes is the channel's valence edge less the insulator's, and that for electrons is the insulator's conduction edge less the channel's. By our own rule, the glass's valence edge passes over one filled level for every 20 anions, which in oxides usually puts it 0.2 to 0.7 eV under the highest, and with nitrogen can put it further. Its conduction edge passes over up to as many empty levels that are spread over fewer than ten atoms.", "run_times": ["r²SCAN and HSE06 on the channel's crystal (8 atoms): 8 s on 16 vCPUs (Intel Xeon).", "melt, quench and vibrations of the glass with PET-MAD, 6 runs (102 atoms): 2,027 to 3,447 s each on 4 vCPUs (AMD EPYC).", "r²SCAN relaxation of the glass in the DFT code, 6 runs (102 atoms): 190 to 937 s each on 16 vCPUs (AMD EPYC, Intel Xeon).", "levels of the glass in the DFT code, once with HSE06 and twice with dielectric-dependent PBE0, 6 runs (102 atoms): 334 to 642 s each on 16 vCPUs (AMD EPYC).", "melt and quench of the insulator on the channel with PET-MAD, 10 runs (281 atoms): 1,062 to 3,410 s each on 16 vCPUs (AMD EPYC, Intel Xeon).", "r²SCAN relaxation of the stack in the DFT code, 10 runs (377 atoms): 217 to 727 s each on 16 vCPUs (AMD EPYC, Intel Xeon)."]}